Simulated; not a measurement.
{"formula": "UP2Se6", "space_group": "P4_2/m", "property": "magnetic ground state among collinear orders", "method": {"name": "r²SCAN+rVV10", "program": "dft", "known_error": "On compounds of Ce, Yb and the actinides in our tests, it told rightly whether a magnet has a net moment or is an antiferromagnet in 29 of 41, and gave moments to 30 of 43 that have no magnetic order. Its competing phases and elements may have used any of our builds. Put on one zero, their energies agreed within 0.13 meV per atom in nine of ten, but about one magnetic run in fifty ended in another state."}, "notes": ["The moments are spins alone, and a site's is that within a sphere whose radius is about 0.4 of its atom's shortest bond.", "The values with spin–orbit coupling rest on a further run, with no atom moved and the spins started along c. All the others leave it out. A small change in an actinide's spin doesn't show that the coupling matters little.", "A partly filled 5f shell has several states in r²SCAN, and a calculation can end in one that is up to 0.1 eV per atom above the lowest, with another gap and another ranking of the magnetic orders.", "The moments on uranium are the spins alone, without the orbital moment, which opposes the spin and is usually as large or larger. The real moments on uranium, and their order, may be quite different, or they may vanish.", "r²SCAN puts the filled 5f levels of uranium too high and the empty ones too low, so the real gap may be much wider than r²SCAN's.", "The ground state's two gaps alone don't show whether spin–orbit coupling has inverted the bands.", "With spin–orbit coupling a gap in r²SCAN+rVV10 is usually too narrow, unless the bands are inverted, so it needn't be nearer the real one than the gap without."], "caution": "Some of these results are doubtful; see the notes after them.", "values": {"magnetic_order": "ferromagnetic", "kind_of_order_is_decided_in_this_method": false, "net_moment_μB_per_formula_unit": 2.0, "magnetisation_T": 0.092, "site_moments_μB": {"U": 2.02}, "with_spin_orbit": {"sizes_of_spin_moments_μB": {"U": 1.88}, "net_spin_moment_μB_per_formula_unit": 1.88}, "without_it_on_the_same_k_points": {"sizes_of_spin_moments_μB": {"U": 2.02}, "net_spin_moment_μB_per_formula_unit": 2.0}, "list_of_orders": [{"order": "parallel spins", "energy_meV_per_magnetic_atom": 0}, {"order": "spins opposed in none of the U–U pairs at 5.14 Å and half at 7.03 Å", "energy_meV_per_magnetic_atom": 0.6}, {"order": "spins opposed in half of the U–U pairs at 5.14 Å and none at 7.03 Å", "energy_meV_per_magnetic_atom": 0.9}, {"order": "spins opposed in none of the U–U pairs at 5.14 Å and all at 7.03 Å", "energy_meV_per_magnetic_atom": 1.2}, {"order": "spins opposed in all of the U–U pairs at 5.14 Å and half at 7.03 Å", "energy_meV_per_magnetic_atom": 2.3}]}, "structure": {"cell": {"a": 7.032, "c": 10.275}, "sites": [["U", "2e", 0, 0, 0.25], ["P", "4j", 0.0579, 0.3501, 0], ["Se", "4j", 0.1952, 0.8319, 0], ["Se", "8k", 0.2265, 0.3231, 0.1768]], "relaxed_in": "r²SCAN+rVV10", "starting_structure": "a guess, made by putting other elements into another crystal's structure, and relaxing or resizing it with learned potentials"}, "ground_state": {"method": "r²SCAN+rVV10", "program": "dft", "energy_above_hull_meV_per_atom": 0}, "notes_on_the_results": {"notes": ["By their coarse meshes of k-points, the list's energies can be several meV off.", "The magnetic order is undecided, since the lowest states are too close to rank with confidence. One of them has opposed spins and no net moment, and the values are for another.", "This is the lowest state found from ten collinear starts. The list's distances and energies, per U, are from rougher runs with fewer k-points, on the structure relaxed from parallel spins. With the full k-points, and relaxed only where that promised a gain, the best other state lies 0.6 meV per U higher. In the rougher runs, an opposed order at +2.3 meV per U has a gap in r²SCAN+rVV10 that is 0.19 eV wider than parallel spins'. The list leaves out further states, from +1.2 up."]}}